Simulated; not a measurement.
{"formula": "Na3BeAlSi2O8", "space_group": "P2_12_12", "property": "spin–orbit splittings at the band edges", "method": {"name": "r²SCAN with spin–orbit coupling", "program": "dft", "known_error": "In our tests on 11 semiconductors with no atom heavier than tellurium, r²SCAN's split-off energies were typically 5% under the measured ones (in Carrier and Wei, arXiv:cond-mat/0403409), while its gaps are usually too narrow, and its spin splittings have had only one test against measurement (Sakano et al., arXiv:1205.3005)."}, "notes": ["The bands, and so the gap, were made self-consistent with spin–orbit coupling, with no atom moved.", "The remaining notes are on the crystal's structure and ground state.", "The gap in r²SCAN is typically 20 to 30% too narrow, by our tests."], "structure": {"cell": {"a": 6.843, "b": 7.173, "c": 7.282}, "sites": [["Na", "2a", 0, 0, 0.0332], ["Na", "4c", 0.2488, 0.213, 0.6765], ["Be", "2a", 0, 0, 0.4319], ["Al", "2b", 0, 0.5, 0.9648], ["Si", "4c", 0.2359, 0.8025, 0.7402], ["O", "4c", 0.0438, 0.6975, 0.8291], ["O", "4c", 0.0822, 0.1638, 0.2928], ["O", "4c", 0.174, 0.914, 0.5573], ["O", "4c", 0.2036, 0.4607, 0.1048]], "relaxed_in": "r²SCAN", "starting_structure": "a calculated one from the Materials Project"}, "values": {"r²SCAN_gap_without_the_coupling_eV": 5.08, "r²SCAN_gap_with_the_coupling_eV": 5.08, "valence_top_at": "Γ", "conduction_bottom_at": "Γ", "valence_spin_splitting_meV": 0, "valence_spin_splitting_coefficient_α_eV_Å": "under 0.05", "conduction_spin_splitting_meV": 0, "conduction_spin_splitting_coefficient_α_eV_Å": "under 0.05"}, "ground_state": {"method": "r²SCAN", "program": "dft", "energy_above_hull_meV_per_atom": 0, "magnetic_order": "none"}, "notes_on_the_results": {"notes": ["Without the coupling, neither edge is a threefold level that lies clear of the other bands, so no split-off energy is given.", "Spins at the valence edge: the band's two branches lie within 1 meV of each other. Near Γ they have no splitting that is linear in k, or one with a coefficient under 0.05 eV Å. The fit gives about 0.006, which is too small to be resolved here.", "Spins at the conduction edge: the band's two branches lie within 1 meV of each other. Near Γ they have no splitting that is linear in k, or one with a coefficient under 0.05 eV Å."]}, "run_times": {"this_property": ["r²SCAN+SOC single point with band energies (30 atoms, 36 k-points, with a search for the band edges over many further k-points): 1.9 min on 16 vCPUs (AMD EPYC)."]}}